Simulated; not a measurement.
{"formula": "Sr3GaTi2O9", "space_group": "P-3m1", "property": "magnetic ground state among collinear orders", "method": {"name": "r²SCAN", "program": "dft", "known_error": "On oxides and halides that come out as metals without a U in our tests, it told rightly whether a magnet has a net moment or is an antiferromagnet in 25 of 44, and gave moments to 32 of 38 that have no magnetic order. Its competing phases and elements may have used any of our builds. Put on one zero, their energies agreed within 0.13 meV per atom in nine of ten, but about one magnetic run in fifty ended in another state."}, "notes": ["The moments are spins alone, and a site's is that within a sphere whose radius is about 0.4 of its atom's shortest bond.", "A label such as O1 counts that element's sites, in the structure's order.", "r²SCAN can give a metal moments that are too large, or that the real one lacks, and can choose the wrong order."], "caution": "Some of these results are doubtful; see the notes after them.", "structure": {"cell": {"a": 5.524, "c": 6.767}, "sites": [["Sr", "1a", 0, 0, 0], ["Sr", "2d", "1/3", "2/3", 0.333], ["Ga", "1b", 0, 0, 0.5], ["Ti", "2d", "1/3", "2/3", 0.8265], ["O", "3e", 0.5, 0, 0], ["O", "6i", 0.1673, 0.8327, 0.6681]], "relaxed_in": "r²SCAN", "starting_structure": "a calculated one from the Alexandria database"}, "values": {"magnetic_order": "ferromagnetic", "kind_of_order_is_decided_in_this_method": false, "net_moment_μB_per_formula_unit": 0.97, "magnetisation_T": 0.064, "site_moments_μB": {"O1": 0.12, "O2": 0.11}, "spin_polarisation_at_fermi_level_percent": -59, "list_of_orders": [{"order": "parallel spins", "energy_meV_per_magnetic_atom": -0.5}, {"order": "no moments", "energy_meV_per_magnetic_atom": 0}]}, "ground_state": {"method": "r²SCAN", "program": "dft", "energy_above_hull_meV_per_atom": 42}, "notes_on_the_results": {"notes": ["By their coarse meshes of k-points, the list's energies can be several meV off.", "The polarisation is averaged over about 0.1 eV, and is negative since it favours the minority spin.", "The magnetic order is undecided, since the lowest states are too close to rank with confidence. One of them has no moments, and the values are for another.", "This is the lowest state found from seven collinear starts. The list's distances and energies, per O, are from rougher runs with fewer k-points, on the structure relaxed from parallel spins. With the full k-points, and relaxed only where that promised a gain, the best other state lies 0.7 meV per O higher.", "The ground state's Fermi level lies about 0.3 eV below a gap of about 2.9 eV, with 1 hole between them for every 15 atoms. The majority spin has a gap of 3.29 eV, with the Fermi level within 0.05 eV of its lower edge. The crystal's carriers and moments are those of holes in its anions' p bands. A functional without exact exchange spreads such holes too far, and so can a hybrid on the same symmetric structure. A real crystal would probably trap them, on single anions or in bonds between two, and not be a magnetic metal."]}}